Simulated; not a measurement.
{"formula": "HfO2", "crystal": "monoclinic HfO2", "space_group": "P2_1/c", "property": "how much a point defect lowers the lattice thermal conductivity", "of": {"defect": "P on O's site", "site": "4e (0.4295, 0.1655, 0.6568)", "charge": 5, "unpaired_electrons": 0, "guest's_distance_from_that_site_in_r²SCAN_Å": 1.32, "masses_amu": {"P": 31.0, "O": 16.0}, "1e20_per_cm3_as_percent_of_the_atoms": 0.11}, "series": ["Defects on O's site in monoclinic HfO2, at a charge of +5, as scatterers of heat", "P on O's site in monoclinic HfO2, at each charge, as a scatterer of heat", "P on O's site in different crystals, at a charge of +5, as a scatterer of heat"], "method": {"programs": "VASP 6.6.1 for the forces, phono3py 4.13 for three-phonon scattering and the Boltzmann equation, FourPhonon 1.3 for four-phonon scattering, and our own scripts for the sum over the three lowest branches, isotope scattering (by Tamura's formula), relaxations, force constants and T-matrix", "steps": ["The defect's spin and starting structure were taken from a separate search of ours in VASP, among several structures. By that search's energies in r²SCAN, set against HSE06's band edges, this is its stable charge for Fermi levels from 1.76 to 2.37 eV above the valence-band top, in a gap of 5.68 eV.", "It was relaxed in r²SCAN in supercells of 72 and 144 sites, and from r²SCAN's structure in HSE06 and in PBEsol in 72, each at that method's own lattice constants, in a uniform background charge. Its distances and stretching constants are given for the large supercell in r²SCAN, and for the small one in the other two.", "In each of those, force constants were calculated for the guest and its first neighbours, and for any far-moved or spin-bearing atoms and their neighbours, by moves of ±0.02 Å, with symmetry used for equivalent atoms. In r²SCAN's small supercell that was done for the nearest 28 atoms, out to about the second neighbours, and every method takes the outer ones' part from there. In r²SCAN's large supercell it was also done for 6 atoms at the ends of the bonds beyond those that the strain weakens most, and every method takes their part from there. HSE06 and PBEsol take the change from the small supercell to the large one from r²SCAN. Further out, to about 9 Å, the change in the force constants comes from the defect's strain and the pure crystal's third-order constants.", "Each phonon's rate of scattering is the T-matrix's, which holds to all orders for one defect in an endless crystal (after Mingo and others, 2010). It's averaged over the defect's orientations, multiplied by the concentration, and added to the phonon's other rates. A rate that is given for a frequency is a weighted mean over the phonons within about 12% of it, each scaled to it as the fourth power (or within about 20% and as the square, for the pure crystal's). So near a sharp resonance it can be far from the rate at that very frequency. Mass and bonds interfere, so their separate parts don't add up to the whole. A resonance here is a frequency at which one scattering channel's phase shift rises through an odd multiple of π/2, where that channel scatters as strongly as it can. It may be sharp or very broad, and is counted only if the shift goes on by at least 0.1π before it falls back. The shifts are found with the crystal's spectrum smoothed over about 0.2% of its highest frequency, so a resonance that needs a sharper feature of that spectrum, such as a flat band's edge, isn't counted. In 200 tests on coarser grids of frequencies and wavevectors, 96% gave the same result within 3%. In the others the lowest resonance moved by up to 60%, or was found on only one grid.", "The pure crystal was relaxed in each method, at 0 K and with no thermal expansion. HSE06's was relaxed in r²SCAN with the hybrid's change in the forces and stress added, as found in a supercell of 72 atoms.", "Its harmonic force constants come from moving each atom by ±0.02 Å, in r²SCAN in a supercell of 144 atoms. HSE06's and PBEsol's are those, plus the method's own difference from r²SCAN in 72 atoms. Each supercell has one k-point, away from Γ, and a cutoff of 420 eV. The dipoles' long-range part has VASP's Born charges in PBEsol, and the electronic permittivity in r²SCAN from our DFT code. It's multiplied by 1.03 in HSE06 and 0.92 in PBEsol, as fitted to their distant force constants.", "Its third- and fourth-order constants were fitted to the forces in small, randomly shaken supercells, in r²SCAN and in PBEsol. HSE06 has no fit of its own. It takes r²SCAN's, with the third order multiplied by 1.02, the ratio of the two methods' cubic forces in one shaken supercell.", "The conductivity is the lattice's alone, with three-phonon, four-phonon and natural isotope scattering, and is a mean over directions unless one is named. Relaxation times were summed over a mesh of 2,197 wavevectors, except in the three lowest branches, which our own script summed over 6,000 distinct ones that crowd towards Γ. There the three- and four-phonon rates are interpolated, with the three-phonon ones near Γ calculated on meshes two and four times as fine. For longer waves than were calculated, both are taken to fall as the square of the frequency. What the full solution of the Boltzmann equation adds to the relaxation times' result was taken from a mesh of 125 wavevectors, and the tunnelling between branches was added."], "known_error": "This method missed our pass mark against measurements at 300 K. For 11 impurities that give few free carriers, r²SCAN's added thermal resistivity is typically off by a factor of 1.6, either way, where the mark was 1.5. The worst three are off by 2.5 to 3, and the conductivity itself typically by 22%. Of 21 pairs of their samples that differ clearly, 15 are in the right order. A twelfth impurity gave no result. No oxide is in that check. It's much worse for dopants that give free carriers. For five in Si, 3C-SiC and GaN, the measured added resistivity is typically four times r²SCAN's, and can be far more, probably because the carriers' own scattering is left out. So these values aren't those of a crystal with that many free carriers. The change in the force constants is cut off beyond the nearest atoms, in every method alike. Against r²SCAN's own forces for a frozen sound wave, on ten dopants, that put the bonds' part of the scattering off by about 10% in the middle of the acoustic band, and by a typical factor of 1.5 (2.7 at worst) at the lowest frequencies tested, either way. Against published calculations of 12 defects, r²SCAN's added resistivity is within 40% for nine. For three shallow dopants it's about two to four times smaller than theirs, which we haven't explained."}, "results": {"r²SCAN": {"mean_conductivity_at_300_K_without_free_carriers_W_per_m_K": {"pure": 13.1, "1e17 per cm³": 13.1, "1e18 per cm³": 13.0, "1e19 per cm³": 12.3, "1e20 per cm³": 8.8, "1e21 per cm³": 4.02}, "defects_per_cm3_that_lower_it_by": {"a tenth": 1.8e+19, "half": 2.7e+20}, "with_1e20_defects_per_cm3": {"fall_at_300_K_percent": 33, "added_thermal_resistivity_at_300_K_m_K_per_kW": 37, "conductivity_at_300_K_with_part_of_the_scattering_W_per_m_K": {"the change of mass alone": 12.9, "the change of the bonds alone": 8.84}, "other_conductivities_W_per_m_K": {"along a, at 300 K": {"pure": 13.1, "with_defects": 8.77}, "along b, at 300 K": {"pure": 14.9, "with_defects": 9.83}, "across a and b, at 300 K": {"pure": 11.2, "with_defects": 7.8}, "at 200 K": {"pure": 21.7, "with_defects": 12.0}, "at 400 K": {"pure": 9.51, "with_defects": 7.09}, "at 600 K": {"pure": 6.32, "with_defects": 5.23}, "with boundaries that limit free paths to 20 nm, at 300 K": {"pure": 5.41, "with_defects": 4.01}, "with boundaries that limit free paths to 100 nm, at 300 K": {"pure": 8.42, "with_defects": 5.6}, "with boundaries that limit free paths to 1000 nm, at 300 K": {"pure": 11.4, "with_defects": 7.37}}, "below_which_half_of_the_heat_is_carried_by_relaxation_times_at_300_K": {"frequency_THz": {"pure": 2.3}, "free_path_nm": {"pure": 41}}, "mean_scattering_rates_of_phonons_at_300_K_per_ns": {"1.5 THz": {"by_the_defects": 18, "by_their_mass_alone": 0.0093, "by_their_bonds_alone": 18, "in_the_pure_crystal": 40}, "2 THz": {"by_the_defects": 61, "by_their_mass_alone": 0.029, "by_their_bonds_alone": 59, "in_the_pure_crystal": 61}, "3 THz": {"by_the_defects": 140, "by_their_mass_alone": 0.22, "by_their_bonds_alone": 140, "in_the_pure_crystal": 120}, "4 THz": {"by_the_defects": 160, "by_their_mass_alone": 2.1, "by_their_bonds_alone": 160, "in_the_pure_crystal": 180}, "6 THz": {"by_the_defects": 190, "by_their_mass_alone": 14, "by_their_bonds_alone": 190, "in_the_pure_crystal": 330}, "8 THz": {"by_the_defects": 210, "by_their_mass_alone": 27, "by_their_bonds_alone": 210, "in_the_pure_crystal": 670}}}, "lowest_resonance": {"frequency_THz": 3.0}, "the_guest's_neighbours": [{"to": "1 O", "distance_Å": 1.57, "stretching_constant_eV_per_Å2": 28.6}, {"to": "1 O", "distance_Å": 1.58, "stretching_constant_eV_per_Å2": 26.9}, {"to": "1 O", "distance_Å": 1.62, "stretching_constant_eV_per_Å2": 20.7}, {"to": "1 Hf", "distance_Å": 2.56, "stretching_constant_eV_per_Å2": 10.2}, {"to": "1 O", "distance_Å": 2.74, "stretching_constant_eV_per_Å2": -0.1}, {"to": "1 Hf", "distance_Å": 2.79, "stretching_constant_eV_per_Å2": 5.9}, {"to": "1 Hf", "distance_Å": 2.81, "stretching_constant_eV_per_Å2": 6.1}, {"to": "1 O", "distance_Å": 3.04, "stretching_constant_eV_per_Å2": 0.1}], "O's_neighbours_in_the_pure_crystal": [{"to": "1 Hf", "distance_Å": 2.03, "stretching_constant_eV_per_Å2": 7.6}, {"to": "1 Hf", "distance_Å": 2.04, "stretching_constant_eV_per_Å2": 6.7}, {"to": "1 Hf", "distance_Å": 2.13, "stretching_constant_eV_per_Å2": 3.9}, {"to": "1 O", "distance_Å": 2.52, "stretching_constant_eV_per_Å2": 4.9}, {"to": "1 O", "distance_Å": 2.56, "stretching_constant_eV_per_Å2": 4.6}], "principal_stiffnesses_against_moving_that_atom_alone_eV_per_Å2": {"P": [35.7, 39.5, 48.6], "O in the pure crystal": [5.1, 15.2, 26.8]}}, "HSE06": {"mean_conductivity_at_300_K_without_free_carriers_W_per_m_K": {"pure": 13.0, "1e17 per cm³": 13.0, "1e18 per cm³": 13.0, "1e19 per cm³": 12.2, "1e20 per cm³": 8.71, "1e21 per cm³": 3.98}, "defects_per_cm3_that_lower_it_by": {"a tenth": 1.7e+19, "half": 2.6e+20}, "with_1e20_defects_per_cm3": {"fall_at_300_K_percent": 33, "added_thermal_resistivity_at_300_K_m_K_per_kW": 38, "conductivity_at_300_K_with_part_of_the_scattering_W_per_m_K": {"the change of mass alone": 12.9, "the change of the bonds alone": 8.75}, "other_conductivities_W_per_m_K": {"along a, at 300 K": {"pure": 13.2, "with_defects": 8.75}, "along b, at 300 K": {"pure": 14.6, "with_defects": 9.56}, "across a and b, at 300 K": {"pure": 11.4, "with_defects": 7.83}, "at 200 K": {"pure": 21.7, "with_defects": 11.8}, "at 400 K": {"pure": 9.49, "with_defects": 7.03}, "at 600 K": {"pure": 6.31, "with_defects": 5.2}, "with boundaries that limit free paths to 20 nm, at 300 K": {"pure": 5.4, "with_defects": 3.98}, "with boundaries that limit free paths to 100 nm, at 300 K": {"pure": 8.4, "with_defects": 5.54}, "with boundaries that limit free paths to 1000 nm, at 300 K": {"pure": 11.3, "with_defects": 7.29}}, "below_which_half_of_the_heat_is_carried_by_relaxation_times_at_300_K": {"frequency_THz": {"pure": 2.3}, "free_path_nm": {"pure": 41}}, "mean_scattering_rates_of_phonons_at_300_K_per_ns": {"1.5 THz": {"by_the_defects": 19, "by_their_mass_alone": 0.0088, "by_their_bonds_alone": 19, "in_the_pure_crystal": 40}, "2 THz": {"by_the_defects": 65, "by_their_mass_alone": 0.028, "by_their_bonds_alone": 62, "in_the_pure_crystal": 61}, "3 THz": {"by_the_defects": 150, "by_their_mass_alone": 0.19, "by_their_bonds_alone": 150, "in_the_pure_crystal": 120}, "4 THz": {"by_the_defects": 160, "by_their_mass_alone": 1.9, "by_their_bonds_alone": 160, "in_the_pure_crystal": 190}, "6 THz": {"by_the_defects": 190, "by_their_mass_alone": 15, "by_their_bonds_alone": 190, "in_the_pure_crystal": 330}, "8 THz": {"by_the_defects": 210, "by_their_mass_alone": 25, "by_their_bonds_alone": 210, "in_the_pure_crystal": 670}}}, "lowest_resonance": {"frequency_THz": 2.9}, "the_guest's_neighbours": [{"to": "1 O", "distance_Å": 1.56, "stretching_constant_eV_per_Å2": 29.9}, {"to": "1 O", "distance_Å": 1.58, "stretching_constant_eV_per_Å2": 28.1}, {"to": "1 O", "distance_Å": 1.62, "stretching_constant_eV_per_Å2": 21.4}, {"to": "1 Hf", "distance_Å": 2.55, "stretching_constant_eV_per_Å2": 10.8}, {"to": "1 O", "distance_Å": 2.68, "stretching_constant_eV_per_Å2": -0.4}, {"to": "1 Hf", "distance_Å": 2.78, "stretching_constant_eV_per_Å2": 6.1}, {"to": "1 Hf", "distance_Å": 2.83, "stretching_constant_eV_per_Å2": 6.0}, {"to": "1 O", "distance_Å": 3.05, "stretching_constant_eV_per_Å2": 0.0}], "O's_neighbours_in_the_pure_crystal": [{"to": "1 Hf", "distance_Å": 2.03, "stretching_constant_eV_per_Å2": 7.2}, {"to": "1 Hf", "distance_Å": 2.04, "stretching_constant_eV_per_Å2": 6.5}, {"to": "1 Hf", "distance_Å": 2.12, "stretching_constant_eV_per_Å2": 4.1}, {"to": "1 O", "distance_Å": 2.52, "stretching_constant_eV_per_Å2": 5.0}, {"to": "1 O", "distance_Å": 2.55, "stretching_constant_eV_per_Å2": 5.0}], "principal_stiffnesses_against_moving_that_atom_alone_eV_per_Å2": {"P": [37.8, 41.2, 51.1], "O in the pure crystal": [5.2, 15.7, 27.0]}}, "PBEsol": {"mean_conductivity_at_300_K_without_free_carriers_W_per_m_K": {"pure": 13.2, "1e17 per cm³": 13.2, "1e18 per cm³": 13.1, "1e19 per cm³": 12.4, "1e20 per cm³": 8.76, "1e21 per cm³": 4.02}, "defects_per_cm3_that_lower_it_by": {"a tenth": 1.7e+19, "half": 2.5e+20}, "with_1e20_defects_per_cm3": {"fall_at_300_K_percent": 34, "added_thermal_resistivity_at_300_K_m_K_per_kW": 38, "conductivity_at_300_K_with_part_of_the_scattering_W_per_m_K": {"the change of mass alone": 13.1, "the change of the bonds alone": 8.8}, "other_conductivities_W_per_m_K": {"along a, at 300 K": {"pure": 13.0, "with_defects": 8.63}, "along b, at 300 K": {"pure": 15.4, "with_defects": 9.96}, "across a and b, at 300 K": {"pure": 11.3, "with_defects": 7.69}, "at 200 K": {"pure": 22.2, "with_defects": 12.0}, "at 400 K": {"pure": 9.56, "with_defects": 7.03}, "at 600 K": {"pure": 6.33, "with_defects": 5.19}, "with boundaries that limit free paths to 20 nm, at 300 K": {"pure": 5.37, "with_defects": 3.93}, "with boundaries that limit free paths to 100 nm, at 300 K": {"pure": 8.44, "with_defects": 5.52}, "with boundaries that limit free paths to 1000 nm, at 300 K": {"pure": 11.4, "with_defects": 7.28}}, "below_which_half_of_the_heat_is_carried_by_relaxation_times_at_300_K": {"frequency_THz": {"pure": 2.3}, "free_path_nm": {"pure": 42}}, "mean_scattering_rates_of_phonons_at_300_K_per_ns": {"1.5 THz": {"by_the_defects": 20, "by_their_mass_alone": 0.0098, "by_their_bonds_alone": 20, "in_the_pure_crystal": 40}, "2 THz": {"by_the_defects": 69, "by_their_mass_alone": 0.031, "by_their_bonds_alone": 67, "in_the_pure_crystal": 60}, "3 THz": {"by_the_defects": 150, "by_their_mass_alone": 0.27, "by_their_bonds_alone": 140, "in_the_pure_crystal": 120}, "4 THz": {"by_the_defects": 160, "by_their_mass_alone": 2.8, "by_their_bonds_alone": 160, "in_the_pure_crystal": 180}, "6 THz": {"by_the_defects": 190, "by_their_mass_alone": 15, "by_their_bonds_alone": 190, "in_the_pure_crystal": 320}, "8 THz": {"by_the_defects": 200, "by_their_mass_alone": 28, "by_their_bonds_alone": 200, "in_the_pure_crystal": 670}}}, "lowest_resonance": {"frequency_THz": 2.9}, "the_guest's_neighbours": [{"to": "1 O", "distance_Å": 1.58, "stretching_constant_eV_per_Å2": 26.5}, {"to": "1 O", "distance_Å": 1.6, "stretching_constant_eV_per_Å2": 24.8}, {"to": "1 O", "distance_Å": 1.65, "stretching_constant_eV_per_Å2": 17.8}, {"to": "1 Hf", "distance_Å": 2.55, "stretching_constant_eV_per_Å2": 10.0}, {"to": "1 O", "distance_Å": 2.68, "stretching_constant_eV_per_Å2": -0.3}, {"to": "1 Hf", "distance_Å": 2.77, "stretching_constant_eV_per_Å2": 5.8}, {"to": "1 Hf", "distance_Å": 2.81, "stretching_constant_eV_per_Å2": 5.8}, {"to": "1 O", "distance_Å": 3.04, "stretching_constant_eV_per_Å2": 0.0}], "O's_neighbours_in_the_pure_crystal": [{"to": "1 Hf", "distance_Å": 2.03, "stretching_constant_eV_per_Å2": 7.2}, {"to": "1 Hf", "distance_Å": 2.04, "stretching_constant_eV_per_Å2": 6.7}, {"to": "1 Hf", "distance_Å": 2.12, "stretching_constant_eV_per_Å2": 4.1}, {"to": "1 O", "distance_Å": 2.52, "stretching_constant_eV_per_Å2": 4.6}, {"to": "1 O", "distance_Å": 2.56, "stretching_constant_eV_per_Å2": 4.5}], "principal_stiffnesses_against_moving_that_atom_alone_eV_per_Å2": {"P": [32.9, 36.0, 45.4], "O in the pure crystal": [4.8, 14.6, 26.2]}}}, "agreement": "At 300 K, 1e20 of these defects per cm³ lower the mean conductivity by 33% in r²SCAN, 33% in HSE06 and 34% in PBEsol. So the methods agree closely on the added resistivity, whose largest value is 1.04 times the smallest. Beside that of the O that it replaces, the guest's mean stiffness is 163% higher in r²SCAN, 171% higher in HSE06 and 150% higher in PBEsol. In every method the change of the bonds alone scatters more than that of mass. The lowest resonance is at 3.0 THz in r²SCAN, 2.9 THz in HSE06 and 2.9 THz in PBEsol.", "structure": {"host": {"cell_in_Å": {"r²SCAN": {"a": 5.09, "b": 5.158, "c": 5.266, "β": 99.473}, "HSE06": {"a": 5.091, "b": 5.147, "c": 5.263, "β": 99.523}, "PBEsol": {"a": 5.075, "b": 5.156, "c": 5.243, "β": 99.625}}, "sites_in_r²SCAN": [["Hf", "4e", 0.2237, 0.0417, 0.2922], ["O", "4e", 0.0523, 0.7422, 0.5209], ["O", "4e", 0.4295, 0.1655, 0.6568]], "starting_structure": "a measured one from the Crystallography Open Database"}, "the_guest's_place_in_r²SCAN_as_fractions_of_the_cell": [0.581, 0.337, 0.559], "nearby_atoms_in_r²SCAN_in_Å_from_the_guest_with_x_along_a_and_y_in_the_plane_of_a_and_b": [["P", 0.0, 0.0, 0.0], ["O", -0.23, 1.29, 0.86], ["O", -0.46, 0.17, -1.5], ["O", 1.58, -0.19, -0.28], ["Hf", 1.0, -2.18, 0.9], ["O", 1.49, -0.58, 2.21], ["O", 0.11, -2.53, -1.04], ["Hf", 1.48, 1.26, -1.99], ["Hf", -2.34, 0.71, 1.34], ["Hf", -1.69, -1.73, -1.43], ["O", 0.26, 2.72, -1.26], ["O", -2.99, -0.47, -0.31], ["O", -1.25, -0.06, 2.9], ["O", 2.52, 2.11, -0.27], ["O", -2.7, 2.09, -0.19], ["Hf", 3.11, 0.69, 1.27]]}, "notes": {"on all the methods": ["These values are for this defect alone, spread at random, with no clusters or precipitates. The higher concentrations may be far more than the crystal can dissolve.", "A charged defect comes with free carriers or with other defects that balance its charge, and their own scattering is left out, as is any heat that carriers conduct. For a shallow dopant, the free carriers can scatter more than the dopant does.", "The charge's pull on the ions is included only within the supercell. In 16 tests in r²SCAN, carrying it on to 11 Å by Coulomb's law typically raised the added resistivity by about 10% (from −4 to +21%), so it's probably a little low here, unless other charges screen that pull. The rates at the lowest frequencies typically rose by half, and at most nearly threefold, while some others fell. In 56 more tests it moved the lowest resonance by over 10% in about a tenth, and at most by a factor of two.", "In r²SCAN the guest has moved 1.3 Å off the site of the O that it replaces, so it isn't a plain substitution, and is more like an interstitial beside a vacancy.", "Spin–orbit coupling is left out.", "In r²SCAN, the added resistivity at 1e20 per cm³ changes by 0.89% without the finest mesh of wavevectors, by relaxation times, and by 1.2% if the second neighbours' own force constants come from the strain alone.", "One of the pure crystal's shear moduli can be found from its long waves in two ways, which elasticity requires to agree. As speeds of sound, they differ by 9% in r²SCAN, probably from errors in the supercell's most distant force constants. ", "The fit of r²SCAN's third-order constants leaves 9.4% of the cubic forces unexplained, against 3 to 6% in most of our crystals, so the pure crystal's scattering is less sure.", "The pure crystal's own force constants and scattering rates were calculated once beforehand, in 731 core-hours, which the runs below leave out.", "VASP prints its BRMIX warning once in a charged cell's first, rough run, since that starts from neutral atoms' density. That one is harmless."]}, "run_times": ["r²SCAN relaxation in VASP (72 atoms): 820 s on 16 vCPUs (Intel Xeon).", "r²SCAN force constants in VASP, 6 runs (72 atoms): 1,131 to 2,623 s each on 16 vCPUs (AMD EPYC, Intel Xeon).", "the change in the force constants, and the supercell's stability, 5 runs: 2 to 3 s each on 4 vCPUs (AMD EPYC, Intel Xeon).", "r²SCAN relaxation in VASP, 2 runs (144 atoms): 1,060 to 1,564 s each on 32 vCPUs (Intel Xeon).", "r²SCAN force constants in VASP, 15 runs (144 atoms): 1,660 to 3,873 s each on 32 vCPUs (AMD EPYC).", "the change in the force constants, matched between the supercells, 3 runs: 1 to 2 s each on 4 vCPUs (Intel Xeon).", "the T-matrix, and the Boltzmann equation in phono3py, 3 runs: 256 to 402 s each on 16 vCPUs (AMD EPYC, Intel Xeon).", "the scattering's phase shifts, for any resonances, 3 runs: 111 to 166 s each on 16 vCPUs (AMD EPYC).", "HSE06 relaxation in VASP, 2 runs (72 atoms): 640 to 1,839 s each on 16 vCPUs (AMD EPYC, Intel Xeon).", "HSE06 force constants in VASP, 24 runs (72 atoms): 1,738 to 3,460 s each on 16 vCPUs (AMD EPYC, Intel Xeon).", "PBEsol relaxation in VASP (72 atoms): 463 s on 16 vCPUs (AMD EPYC).", "PBEsol force constants in VASP, 2 runs (72 atoms): 2,687 to 2,848 s each on 16 vCPUs (AMD EPYC)."]}